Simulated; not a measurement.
{"formula": "CdSe", "space_group": "P4_2/mnm", "property": "band gap", "method": {"name": "HSE06, without phonons or spin–orbit coupling, but for the values that name the coupling", "program": "dft", "known_error": "In our tests on 150 semiconductors to which it gave 1 to 4 eV, HSE06 missed the measured gap by 0.3 eV on average, and was up to about 1 eV too narrow in ionic ones."}, "notes": ["The change that spin–orbit coupling makes to the gap is from HSE06 made self-consistent with it.", "In our tests on 16 gaps under 4 eV, HSE06 with the coupling was 0.2 eV narrower than measured on average, and it can be 1 eV narrower in an ionic crystal."], "caution": "The crystal's structure or ground state is in some doubt; see the notes after the results.", "structure": {"cell": {"a": 7.388, "c": 4.371}, "sites": [["Cd", "4f", 0.1769, 0.1769, 0], ["Se", "4g", 0.1857, 0.8143, 0]], "relaxed_in": "r²SCAN+rVV10", "starting_structure": "a calculated one from the Alexandria database"}, "values": {"band_gap_eV": 1.69, "gap_type": "direct", "valence_top_at": "Γ", "conduction_bottom_at": "Γ", "least_direct_gap_eV": 1.69, "band_gap_with_spin_orbit_eV": 1.55, "least_direct_gap_with_spin_orbit_eV": 1.55}, "measured": ["Measured on CdSe (P63mc): band gap 1.74 eV (300 K).", "Measured on CdSe (hexagonal, P63mc): band gap 1.8 eV.", "Measured on CdSe (wurtzite, P63mc): band gap 1.73 eV (at Γ).", "Measured on CdSe (hexagonal, P63mc): band gap 1.74 eV.", "Measured on CdSe (P63mc): band gap 1.7 eV (bulk).", "Measured on CdSe (α, P63mc): band gap 1.74 eV (298 K)."], "ground_state": {"method": "r²SCAN+rVV10", "program": "dft", "energy_above_hull_meV_per_atom": 48, "band_gap_eV": 1.18, "magnetic_order": "none"}, "notes_on_the_results": {"notes": ["The remaining notes are on the crystal's structure and ground state.", "The crystal lies 48 meV per atom above another structure of this formula, a measured one (COD 9016056) in space group P6_3mc."]}, "run_times": {"this_property": ["HSE06 single point (8 atoms, 64 k-points): 26 s on 16 vCPUs (AMD EPYC).", "r²SCAN+SOC single point with band energies (8 atoms, 24 k-points, with a search for the band edges over many further k-points): 10 s on 16 vCPUs (AMD EPYC).", "HSE06 single point with band energies (8 atoms, 54 k-points, bands at 1 k-point): 23 s on 16 vCPUs (AMD EPYC).", "HSE06+SOC single point (8 atoms, 54 k-points): 2.3 min on 16 vCPUs (AMD EPYC).", "r²SCAN single point, 2 runs (8 atoms): 6 s (54 k-points) and 12 s (160 k-points) on 4 vCPUs (AMD EPYC).", "r²SCAN single point with band energies, 2 runs (8 atoms, 54 k-points): 9 s (bands at 3 k-points) and 14 s (bands at 46 k-points) on 4 vCPUs (AMD EPYC).", "Together these used 55 vCPU-minutes."]}}